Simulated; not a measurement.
{"formula": "Sr4Sn5Si2", "space_group": "P2/m", "property": "electric field gradients and quadrupole couplings", "method": {"name": "r²SCAN", "program": "dft", "known_error": "In our tests on 74 crystals, 83 quadrupole couplings of various elements lay typically 10% from the measured ones, and within 25% four times in five, though small ones can be far off."}, "notes": ["The gradients are for atoms at rest. Vzz is the tensor's principal value of largest size. A coupling is the size of eQVzz/h, for the isotope's tabulated quadrupole moment Q (Stone, IAEA, INDC(NDS)-0833, 2021). A site's number counts its element's sites in the structure's order.", "Spin–orbit coupling is left out, which can move the gradients at and beside Sn. In our tests it moved some heavy elements' by next to nothing, and Bi's in Bi₂Se₃ by over half."], "caution": "Some of these results are doubtful; see the notes after them.", "values": {"sites": {"Sr1": {"Vzz_1e21_V_per_m2": -1.48, "asymmetry": 0.82, "Vzz_axis": "at 79° to its shortest bond (to Si)", "isotope": "87Sr", "quadrupole_coupling_size_MHz": 10.9, "highest_NQR_line_MHz": 1.72}, "Sr2": {"Vzz_1e21_V_per_m2": -0.48, "asymmetry": 0.37, "Vzz_axis": "at 71° to its shortest bond (to Si)", "isotope": "87Sr", "quadrupole_coupling_size_MHz": 3.57, "highest_NQR_line_MHz": 0.589}, "Sn1": {"Vzz_1e21_V_per_m2": 26.1, "asymmetry": 0.91}, "Sn2": {"Vzz_1e21_V_per_m2": -15.5, "asymmetry": 0.23}, "Sn3": {"Vzz_1e21_V_per_m2": -18.2, "asymmetry": 0.32}, "Si": {"Vzz_1e21_V_per_m2": -1.92, "asymmetry": 0.81}}}, "structure": {"cell": {"a": 7.726, "b": 4.857, "c": 8.806, "beta": 90.54}, "sites": [["Sr", "2m", 0.2507, 0, 0.6134], ["Sr", "2m", 0.2816, 0, 0.1364], ["Sn", "1b", 0, 0.5, 0], ["Sn", "2n", 0.0819, 0.5, 0.35], ["Sn", "2n", 0.3775, 0.5, 0.8695], ["Si", "2n", 0.4244, 0.5, 0.383]], "relaxed_in": "r²SCAN", "starting_structure": "a calculated one from the Alexandria database"}, "ground_state": {"method": "r²SCAN", "program": "dft", "energy_above_hull_meV_per_atom": 70, "magnetic_order": "none"}, "notes_on_the_results": {"notes": ["At Sr2, a coarser mesh of k-points changes the gradient by 8%.", "At Sn1, Sn2, Sn3 and Si, a coarser mesh of k-points may change the gradient by up to a quarter, or by 0.04 × 10²¹ V/m² where it is small.", "Where the asymmetry is near 1, Vzz's sign and axis say little."]}, "run_times": {"this_property": ["r²SCAN single point with electric field gradients, 2 runs (11 atoms): 16 s (280 k-points) and 22 s (540 k-points) on 16 vCPUs (AMD EPYC)."]}}